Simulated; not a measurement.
{"formula": "Ag2MoO5", "space_group": "C2/c", "property": "effective masses", "method": {"name": "r²SCAN without spin–orbit coupling or phonons, as the bare bands' conductivity masses, averaged over each edge's carriers at 300 K", "program": "The DFT code and BoltzTraP2 26.3.1"}, "notes": ["A carrier's mass is the harmonic mean over directions.", "The distance to the next band is the least at one k-point, among the states within 0.1 eV of the edge.", "The moments are held in their order, which a real crystal may have lost at 300 K. Another order, even of nearly the same energy, can halve or double a heavy mass.", "Coordinates of k are in the reciprocal axes of the conventional cell.", "The remaining notes are on the crystal's structure and ground state.", "Where the moments lie on non-metals, the gap in r²SCAN can be far narrower than a hybrid functional's.", "r²SCAN can choose the wrong magnetic order, or give one to a crystal that really has none."], "caution": "Some of these results are doubtful; see the notes after them.", "values": {"electron_mass_mₑ": 5.3, "electron_masses_by_direction_mₑ": {"at 18° from a": 3.0, "at 18° from the normal to the ab plane": 7.7, "along b": 10}, "electron_density_of_states_mass_mₑ": 10, "effective_density_of_conduction_states_at_300_K_per_cm3": 8.2e+20, "conduction_bottom_at": "Γ", "distance_to_the_next_conduction_band_of_its_spin_eV": 0.01, "hole_mass_mₑ": 1.2, "hole_masses_by_direction_mₑ": {"at 8° from c": 0.46, "along b": 4.0, "at 8° from the normal to the bc plane": 6.1}, "hole_density_of_states_mass_mₑ": 2.8, "effective_density_of_valence_states_at_300_K_per_cm3": 1.2e+20, "valence_top_at": "zone-boundary point k = (0.5, 0.5, −0.5)", "distance_to_the_next_valence_band_of_its_spin_eV": 0.28}, "structure": {"cell": {"a": 14.33, "b": 7.657, "c": 10.264, "beta": 119.39}, "sites": [["Ag", "8f", 0.0379, 0.2105, 0.4875], ["Ag", "8f", 0.1309, 0.0749, 0.8263], ["Mo", "8f", 0.1708, 0.4498, 0.3023], ["O", "8f", 0.0096, 0.0512, 0.8808], ["O", "8f", 0.0712, 0.5677, 0.1496], ["O", "8f", 0.1141, 0.2723, 0.3498], ["O", "8f", 0.2308, 0.1372, 0.7377], ["O", "8f", 0.236, 0.4135, 0.9595]], "relaxed_in": "r²SCAN", "starting_structure": "a calculated one from the Alexandria database"}, "ground_state": {"method": "r²SCAN", "program": "dft", "energy_above_hull_meV_per_atom": 75, "magnetic_order": "antiferromagnetic"}, "notes_on_the_results": {"notes": ["HSE06 puts the conduction bottom at zone-boundary point k = (0, 0, 0.5), so the electrons' masses may differ from these.", "The gap of these bands, 0.17 eV, is well under HSE06's, 0.97, so their edges may be other states than the real ones, or have other shapes.", "The remaining notes are on the crystal's structure and ground state.", "The crystal's relaxation moved far from the starting structure."], "on_the_method": {"known_error": "We have no test on magnets or on bands as narrow as its electrons', whose masses depend strongly on the functional, and whose real carriers often hop as small polarons."}}, "run_times": {"this_property": ["r²SCAN single point with band energies, 10 runs (32 atoms, 100 k-points, spin-polarised): from 65 s (bands at 1 k-point) to 6.0 min (bands at 271 k-points) on 16 vCPUs (Intel Xeon), summing to 29 min.", "BoltzTraP2, band interpolation and Boltzmann transport (32 atoms, 14 bands, 626 irreducible k-points): 27 s on 4 vCPUs (AMD EPYC).", "Together these used 7.8 vCPU-hours."]}}